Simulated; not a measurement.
{"formula": "CsCo2ScCl8", "space_group": "C2/m", "property": "magnetic ground state among collinear orders", "method": {"name": "r²SCAN+U+rVV10 (U = 2.3 eV on Co)", "program": "dft", "known_error": "On oxides and halides with a U in our tests, it told rightly whether a magnet has a net moment or is an antiferromagnet in 158 of 184, missed measured ordered moments by 0.3 μB on average, and gave an order to 10 of 11 that really have none. Its competing phases and elements may have used any of our builds. Put on one zero, their energies agreed within 0.13 meV per atom in nine of ten, but about one magnetic run in fifty ended in another state."}, "notes": ["The moments are spins alone, and a site's is that within a sphere whose radius is about 0.4 of its atom's shortest bond.", "A label such as Cl1 counts that element's sites, in the structure's order.", "In our tests on five chlorides and bromides, the gap in r²SCAN with a U was up to 1.5 eV too narrow."], "caution": "Some of these results are doubtful; see the notes after them.", "structure": {"cell": {"a": 10.249, "b": 7.008, "c": 9.503, "beta": 101.02}, "sites": [["Cs", "2a", 0, 0, 0], ["Co", "4i", 0.3939, 0, 0.7015], ["Sc", "2c", 0, 0, 0.5], ["Cl", "4i", 0.2394, 0, 0.4914], ["Cl", "4i", 0.3251, 0, 0.9079], ["Cl", "8j", 0.0382, 0.248, 0.6923]], "relaxed_in": "r²SCAN+U+rVV10 (U = 2.3 eV on Co)", "starting_structure": "a calculated one from the Alexandria database"}, "values": {"magnetic_order": "antiferromagnetic", "kind_of_order_is_decided_in_this_method": true, "net_moment_μB_per_formula_unit": 0.0, "site_moments_μB": {"Co": [2.57, -2.57], "Cl1": [0.03, -0.03], "Cl2": [0.06, -0.06], "Cl3": [0.04, -0.04]}, "list_of_orders": [{"order": "spins opposed in none of the Co–Co pairs at 4.75 Å, half at 5.60 Å and all at 5.68 Å", "energy_meV_per_magnetic_atom": -0.7}, {"order": "the ground state's order (spins opposed in all of the Co–Co pairs at 4.75 Å, all at 5.60 Å and all at 5.68 Å)", "energy_meV_per_magnetic_atom": -0.7}, {"order": "spins opposed in none of the Co–Co pairs at 4.75 Å, half at 5.60 Å and none at 5.68 Å", "energy_meV_per_magnetic_atom": -0.7}, {"order": "spins opposed in all of the Co–Co pairs at 4.75 Å, all at 5.60 Å and none at 5.68 Å", "energy_meV_per_magnetic_atom": -0.6}, {"order": "parallel spins", "energy_meV_per_magnetic_atom": 0}]}, "ground_state": {"method": "r²SCAN+U+rVV10", "program": "dft", "energy_above_hull_meV_per_atom": 82}, "notes_on_the_results": {"notes": ["By their coarse meshes of k-points, the list's energies can be several meV off.", "The lowest orders that were compared lie within 1 meV per magnetic atom of each other, so in this method the crystal would order only below about 10 K, if at all, unless other pairs of spins couple more strongly.", "Spins are opposed in all of the Co–Co pairs at 4.75 Å and in all at 5.60 Å. The spins form alternating (001) layers, 3.8 to 5.6 Å apart.", "This is the lowest state found from 18 collinear starts. The list's distances and energies, per Co, are from rougher runs with fewer k-points, on the structure relaxed from parallel spins. With the full k-points, and relaxed only where that promised a gain, this state lies 0.7 meV per Co below parallel spins. Relaxing this order promised next to no gain, so its structure is the one to which the parallel start relaxed. The list leaves out further states, from −0.5 up.", "The electrons with a U may settle in several states, and this is the lowest that a search found in this cell."]}}